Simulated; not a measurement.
{"series": "TaCp(CO)4* → Ta(cyclo[CCHCHCHCH])(CO)4* + H* (Cp is cyclopentadienyl, C5H5), on the clean faces of conductors", "what_changes": "the face", "about": "These values are gathered from the members' own records, and the series may have further members that aren't given here. A pair of members is compared in the methods that have both. The methods disagree on it if two put it in opposite orders, each by more than any stated margin, and it's otherwise too close to tell if one is within that margin. Signs are counted likewise. A percentage is null where the mean size is within the margin. Agreement between methods doesn't show that they're right.", "quantities": [{"quantity": "the reaction's energy, in eV", "methods_and_checks": ["Plane-wave PAW DFT. rev-vdW-DF2 made the structures and vibrations, from starts that learned potentials proposed, and r²SCAN+rVV10, optB88-vdW and RPBE are single points on those structures. optB88-vdW is close kin to rev-vdW-DF2, so their agreement shows little, and RPBE has no dispersion, so it binds large fragments too weakly. A star marks what is adsorbed. Each fragment is alone in its cell on a clean face, where a film that grows is crowded and rough. Energies are electronic, with no zero-point energy unless they say so. Against 9 binding energies of H, O and small molecules on Ru, Rh and Ir, derived from measurements, the mean absolute error was 0.33 eV (29% of the mean size) in rev-vdW-DF2, 0.49 (43%) in r²SCAN+rVV10, 0.33 (29%) in optB88-vdW and 0.29 (25%) in RPBE. In rev-vdW-DF2, all of them were too strong. RPBE's error is mostly that of NH₃ and two alkanes, which it binds too weakly or not at all. In rev-vdW-DF2, 7 differences between them of over 0.2 eV (0.61 on average) were 25% off, and 100% had the right sign. So rev-vdW-DF2 missed our pass mark (0.2 eV and 25%, with differences under 50% off and 85% right in sign). Trends between faces are barely tested. No measured case had a halogen, a precursor or a large ligand, or was on Mo or a compound. In all 26 whole reactions that were checked against tabulated enthalpies (of metal halides, carbonyls and RuO₄), all four methods put the way from the gaseous precursor to the film too far uphill, by a mean 1.6 to 1.9 eV a molecule (47% to 57% of the mean size). Their spread doesn't show this error, and how it's shared among the steps is unknown."], "members": [{"member": "Al₃Ta(110)", "rev-vdW-DF2": -0.25, "r²SCAN+rVV10": -0.26, "optB88-vdW": -0.28, "RPBE": -0.2}, {"member": "TaSi₂(10-12)", "note": "TaCp(CO)4* moves an atom of the slab by 1.08 Å, so it doesn't simply lie on the face as that was cut. Ta(cyclo[CCHCHCHCH])(CO)4* moves an atom of the slab by 0.98 Å, so it doesn't simply lie on the face as that was cut.", "rev-vdW-DF2": -0.55, "r²SCAN+rVV10": -0.63, "optB88-vdW": -0.46, "RPBE": -0.23}, {"member": "ε-TaN(10-11)", "note": "Ta(cyclo[CCHCHCHCH])(CO)4* has a ring that lies on the slab, and holds its Ta by only one carbon, so it's well on the way to splitting.", "rev-vdW-DF2": -1.45, "r²SCAN+rVV10": -1.47, "optB88-vdW": -1.33, "RPBE": -1.0}], "agreement": {"margin": 0.05, "all methods but RPBE": {"on_each_member's_sign": {"agree": 3, "disagree": 0}, "on_each_pair's_order": {"agree": 3, "disagree": 0}}, "all methods": {"on_each_member's_sign": {"agree": 3, "disagree": 0}, "on_each_pair's_order": {"agree": 2, "disagree": 0, "too_close_to_tell": 1}}, "r²SCAN+rVV10 against rev-vdW-DF2": {"on_each_member's_sign": {"agree": 3, "disagree": 0}, "on_each_pair's_order": {"agree": 3, "disagree": 0}, "mean_difference": -0.0367, "mean_absolute_difference_as_percent_of_the_mean_size": 4.9, "mean_absolute_difference_in_changes_between_members_as_percent_of_their_mean_size": 5.8}, "optB88-vdW against rev-vdW-DF2": {"on_each_member's_sign": {"agree": 3, "disagree": 0}, "on_each_pair's_order": {"agree": 3, "disagree": 0}, "mean_difference": 0.06, "mean_absolute_difference_as_percent_of_the_mean_size": 10.7, "mean_absolute_difference_in_changes_between_members_as_percent_of_their_mean_size": 12.5}, "RPBE against rev-vdW-DF2": {"on_each_member's_sign": {"agree": 3, "disagree": 0}, "on_each_pair's_order": {"agree": 2, "disagree": 0, "too_close_to_tell": 1}, "mean_difference": 0.273, "mean_absolute_difference_as_percent_of_the_mean_size": 36.4, "mean_absolute_difference_in_changes_between_members_as_percent_of_their_mean_size": 33.3}}}, {"quantity": "the barrier, as the rise from the reactants to the highest of them, the top and the products, in eV", "methods_and_checks": ["Plane-wave PAW DFT. rev-vdW-DF2 made the structures and vibrations, from starts that learned potentials proposed, and r²SCAN+rVV10, optB88-vdW and RPBE are single points on those structures. optB88-vdW is close kin to rev-vdW-DF2, so their agreement shows little, and RPBE has no dispersion, so it binds large fragments too weakly. A star marks what is adsorbed. Each fragment is alone in its cell on a clean face, where a film that grows is crowded and rough. Energies are electronic, with no zero-point energy unless they say so. Against 15 barriers of small molecules on Ru, Rh, Ir and NiAl, derived from measurements (three are those of functionals that match molecular beams, one of them RPBE), the mean absolute error was 0.41 eV (46% of the mean size) in rev-vdW-DF2, 0.50 (55%) in r²SCAN+rVV10, 0.35 (39%) in optB88-vdW and 0.16 (18%) in RPBE. On average rev-vdW-DF2 put the 7 from the gas 0.56 eV (77%) too low, the 5 splittings on the surface 0.29 eV (31%) too low and the 3 recombinations 0.28 eV (22%) too high. In rev-vdW-DF2, 29 differences between them of over 0.2 eV (0.87 on average) were 58% off, and 86% had the right sign. So rev-vdW-DF2 missed our pass mark (0.2 eV and 25%, with differences under 50% off and 85% right in sign). RPBE met it. Trends between faces are barely tested. No measured case had a halogen, a precursor or a large ligand, or was on Mo or a silicide. In all 26 whole reactions that were checked against tabulated enthalpies (of metal halides, carbonyls and RuO₄), all four methods put the way from the gaseous precursor to the film too far uphill, by a mean 1.6 to 1.9 eV a molecule (47% to 57% of the mean size). Their spread doesn't show this error, and how it's shared among the steps is unknown."], "members": [{"member": "Al₃Ta(110)", "rev-vdW-DF2": 1.55, "r²SCAN+rVV10": 1.62, "optB88-vdW": 1.46, "RPBE": 1.0}, {"member": "TaSi₂(10-12)", "note": "TaCp(CO)4* moves an atom of the slab by 1.08 Å, so it doesn't simply lie on the face as that was cut. Ta(cyclo[CCHCHCHCH])(CO)4* moves an atom of the slab by 0.98 Å, so it doesn't simply lie on the face as that was cut. The top moves an atom of the slab by 1.21 Å, so it doesn't simply lie on the face as that was cut.", "rev-vdW-DF2": 0.97, "r²SCAN+rVV10": 1.07, "optB88-vdW": 1.12, "RPBE": 1.11}, {"member": "ε-TaN(10-11)", "note": "Ta(cyclo[CCHCHCHCH])(CO)4* has a ring that lies on the slab, and holds its Ta by only one carbon, so it's well on the way to splitting. ", "rev-vdW-DF2": 0.65, "r²SCAN+rVV10": 0.75, "optB88-vdW": 0.71, "RPBE": 0.52}], "agreement": {"margin": 0.05, "all methods but RPBE": {"on_each_member's_sign": {"agree": 3, "disagree": 0}, "on_each_pair's_order": {"agree": 3, "disagree": 0}}, "all methods": {"on_each_member's_sign": {"agree": 3, "disagree": 0}, "on_each_pair's_order": {"agree": 2, "disagree": 1}}, "r²SCAN+rVV10 against rev-vdW-DF2": {"on_each_member's_sign": {"agree": 3, "disagree": 0}, "on_each_pair's_order": {"agree": 3, "disagree": 0}, "mean_difference": 0.09, "mean_absolute_difference_as_percent_of_the_mean_size": 8.5, "mean_absolute_difference_in_changes_between_members_as_percent_of_their_mean_size": 3.3}, "optB88-vdW against rev-vdW-DF2": {"on_each_member's_sign": {"agree": 3, "disagree": 0}, "on_each_pair's_order": {"agree": 3, "disagree": 0}, "mean_difference": 0.04, "mean_absolute_difference_as_percent_of_the_mean_size": 9.5, "mean_absolute_difference_in_changes_between_members_as_percent_of_their_mean_size": 26.7}, "RPBE against rev-vdW-DF2": {"on_each_member's_sign": {"agree": 3, "disagree": 0}, "on_each_pair's_order": {"agree": 2, "disagree": 1}, "mean_difference": -0.18, "mean_absolute_difference_as_percent_of_the_mean_size": 25.9, "mean_absolute_difference_in_changes_between_members_as_percent_of_their_mean_size": 76.7}}}]}